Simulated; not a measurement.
{"formula": "GaSe", "space_group": "P-6m2", "property": "point defect", "of": {"defect": "N on Se's site", "site": ["Se", "2i", "2/3", "1/3", 0.1478]}, "method": {"name": "HSE06 supercell at one k-point, with the atoms held where r²SCAN+rVV10 left them after a search in PBEsol, and corrected for its size", "program": "VASP 6.6.1, with our DFT code for the band gap and the permittivities, and pydefect 0.10.1 for the correction", "known_error": "Only two deep acceptors' levels were checked, which were 0.06 and 0.13 eV deeper than measured."}, "notes": ["Only the nearest neighbours are listed, so longer bonds may be left out.", "The remaining notes are on the crystal's structure and ground state.", "The gap in r²SCAN+rVV10 is typically 20 to 30% too narrow, by our tests."], "structure": {"cell": {"a": 3.755, "c": 16.06}, "sites": [["Ga", "2g", 0, 0, 0.0757], ["Ga", "2h", "1/3", "2/3", 0.4243], ["Se", "2g", 0, 0, 0.3523], ["Se", "2i", "2/3", "1/3", 0.1478]], "relaxed_in": "r²SCAN+rVV10", "starting_structure": "a measured one from the Crystallography Open Database"}, "values": {"host_band_gap_eV": 1.84, "stable_charges": [0, -1], "transition_levels": [{"charges": "0/-1", "above_valence_band_eV": 0.2, "below_conduction_band_eV": 1.64}]}, "ground_state": {"method": "r²SCAN+rVV10", "program": "our DFT code", "energy_above_hull_meV_per_atom": 0, "magnetic_order": "none"}, "notes_on_the_results": {"notes": ["Charges from +1 to −1 were calculated, in a supercell of 56 atoms whose images lie 9.9 Å apart. There, at one mean-value k-point, away from Γ, VASP relaxed seven defect structures with PBEsol, and then, with r²SCAN+rVV10, the best at each charge that the defect held. A relaxation stops, often at its first step in the second functional, once it is predicted to gain under 4 meV more in the first or 8 meV in the second, and that gain is counted. One that runs out of steps may have up to 50 meV left. The size correction (after Kumagai and Oba) uses a static permittivity taken as 6.1 to 10.4 by axis. In our DFT code's perturbation theory with r²SCAN a polar vibration is too near zero in frequency to fix the permittivity, and that vibration is taken as real and very soft. Of two sites it is on the one that is lowest at a charge of −1, by 0.03 eV in PBEsol. Its other charges were started only there, and on another site its levels may differ.", "VASP then ran HSE06 on two of the defect's structures and on the perfect cell, with the atoms held. Those are the states that were stable in r²SCAN or might become so, and the hybrid hasn't tested any other charge. The valence-band top is the perfect cell's highest level, moved by r²SCAN's step from its k-point to the true top, and the gap of 1.8 eV is HSE06's by our DFT code.", "As the Fermi level rises through the gap, the defect's charge goes from 0 to −1. (0/−1) lies 0.20 eV above the valence-band top and 1.64 eV below the conduction-band bottom. No positive state was found to be stable in the gap.", "Counting from the valence-band top, the study from r²SCAN+rVV10's energies, in the same gap, has (0/−1) at 0.18 eV.", "At a charge of −1, it has 3 Ga at 1.93 Å, where Se had 3 Ga at 2.46 Å, and lies 0.5 Å off the site. At a charge of 0, with one unpaired electron and 48% of the atoms' spin on one N, it has 3 Ga at 1.94 Å, where Se had 3 Ga at 2.46 Å, and lies 0.6 Å off the site."]}, "run_times": {"this_property": ["Our DFT code, r²SCAN single point, 2 runs (8 atoms): 8 s (72 k-points) and 13 s (300 k-points) on 4 vCPUs (AMD EPYC).", "Our DFT code, r²SCAN single point with band energies, 3 runs (8 atoms): from 9 s (128 k-points, bands at 4 k-points) to 17 s (72 k-points, bands at 56 k-points) on 4 vCPUs (AMD EPYC), summing to 36 s.", "Our DFT code, HSE06 single point with band energies (8 atoms, 98 k-points, bands at 3 k-points): 63 s on 16 vCPUs (AMD EPYC).", "Our DFT code, r²SCAN DFPT Γ-point phonons, permittivity and Born charges with their ground state (8 atoms, 128 k-points, 432-point k-mesh for the density and further k-points of its own for the field's response): 59 s on 16 vCPUs (AMD EPYC).", "pydefect, finite-size charge corrections, 8 runs: 2 to 3 s each on 4 vCPUs, summing to 17 s.", "Its runs, timed or not, include those on the perfect crystal, and the semilocal search for the defect's structures."]}}